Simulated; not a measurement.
{"formula": "Rb6ZnCoO5", "space_group": "Cm", "property": "electric field gradients and quadrupole couplings", "method": {"name": "r²SCAN+U (U = 2.3 eV on Co)", "program": "dft", "known_error": "In our tests on 74 crystals, none a known magnet or with a U, 83 quadrupole couplings lay typically 10% from the measured ones, but small ones can be far off, and in four salts with nearly degenerate d orbitals Fe's Mössbauer splittings were mostly 1.6 to 3 times too large."}, "notes": ["The gradients are for atoms at rest. Vzz is the tensor's principal value of largest size. A coupling is the size of eQVzz/h, for the isotope's tabulated quadrupole moment Q (Stone, IAEA, INDC(NDS)-0833, 2021). A site's number counts its element's sites in the structure's order.", "The gradients are those of the magnetic state, whose order, uneven filling of the orbitals or slight distortion can give a site a gradient or an asymmetry that the structure's symmetry forbids. Where it makes a site's atoms differ, the largest is given. An NQR line leaves out the hyperfine field of that order, which would split it.", "The remaining notes are on the crystal's structure and ground state.", "In our tests on oxides, the gap in r²SCAN with a U missed measured ones by 0.5 eV on average, and was about as often too wide as too narrow.", "r²SCAN+U can choose the wrong magnetic order, or give one to a crystal that really has none."], "caution": "The crystal's structure or ground state is in some doubt; see the notes after the results.", "structure": {"cell": {"a": 7.105, "b": 11.893, "c": 6.874, "beta": 93.78}, "sites": [["Rb", "2a", 0, 0, 0], ["Rb", "2a", 0.2893, 0, 0.6365], ["Rb", "4b", 0.1398, 0.2895, 0.8273], ["Rb", "4b", 0.1435, 0.264, 0.3353], ["Zn", "2a", 0.8337, 0, 0.5229], ["Co", "2a", 0.4281, 0, 0.1487], ["O", "2a", 0.5909, 0, 0.3873], ["O", "4b", 0.3441, 0.136, 0.0573], ["O", "4b", 0.446, 0.3638, 0.6063]], "relaxed_in": "r²SCAN+U (U = 2.3 eV on Co)", "starting_structure": "a calculated one from the Open Quantum Materials Database"}, "values": {"sites": {"Rb1": {"Vzz_1e21_V_per_m2": -4.38, "asymmetry": 0.15, "isotope": "87Rb", "quadrupole_coupling_size_MHz": 14.1, "highest_NQR_line_MHz": 7.09}, "Rb2": {"Vzz_1e21_V_per_m2": -7.44, "asymmetry": 0.53, "isotope": "87Rb", "quadrupole_coupling_size_MHz": 24.0, "highest_NQR_line_MHz": 12.6}, "Rb3": {"Vzz_1e21_V_per_m2": -4.88, "asymmetry": 0.46, "isotope": "87Rb", "quadrupole_coupling_size_MHz": 15.8, "highest_NQR_line_MHz": 8.15}, "Rb4": {"Vzz_1e21_V_per_m2": -4.04, "asymmetry": 0.23, "isotope": "87Rb", "quadrupole_coupling_size_MHz": 13.0, "highest_NQR_line_MHz": 6.58}, "Zn": {"Vzz_1e21_V_per_m2": 20.4, "asymmetry": 0.13, "isotope": "67Zn", "quadrupole_coupling_size_MHz": 60.3, "highest_NQR_line_MHz": 18.0}, "Co": {"Vzz_1e21_V_per_m2": 4.99, "asymmetry": 0.66, "Vzz_axis": "along b", "isotope": "59Co", "quadrupole_coupling_size_MHz": 50.7, "highest_NQR_line_MHz": 10.4}, "O1": {"Vzz_1e21_V_per_m2": 6.0, "asymmetry": 0.65, "isotope": "17O", "quadrupole_coupling_size_MHz": 3.72, "highest_NQR_line_MHz": 1.04}, "O2": {"Vzz_1e21_V_per_m2": 2.67, "asymmetry": 0.19, "isotope": "17O", "quadrupole_coupling_size_MHz": 1.66, "highest_NQR_line_MHz": 0.493}, "O3": {"Vzz_1e21_V_per_m2": 4.92, "asymmetry": 0.61, "isotope": "17O", "quadrupole_coupling_size_MHz": 3.04, "highest_NQR_line_MHz": 0.859}}}, "ground_state": {"method": "r²SCAN+U", "program": "dft", "energy_above_hull_meV_per_atom": 1, "magnetic_order": "ferromagnetic", "kind_of_order_is_decided_in_this_method": false}, "notes_on_the_results": {"notes": ["By Löwdin's projections, Co's d orbitals hold 7.29 electrons, and dxy + dx²−y² − (dxz + dyz)/2 − dz² is +0.65, with z along the axis of Vzz. These counts move charge from anions to cations, so they compare only between sites with like neighbours, and to about 0.03 electron. A positive imbalance makes Vzz more positive, but uneven p orbitals, which aren't counted, often outweigh it.", "The remaining notes are on the crystal's structure and ground state.", "The magnetic order is undecided, since the lowest states are too close to rank with confidence.", "The gap depends on the order: in r²SCAN+U and on the same k-points, another state, with opposed spins and no net moment, has a gap that is 0.11 eV wider.", "The electrons with a U may settle in several states, and this is the lowest that a search found in this cell."]}, "run_times": {"this_property": ["r²SCAN+U single point with electric field gradients (13 atoms, 160 k-points, spin-polarised): 43 s on 16 vCPUs (Intel Xeon).", "r²SCAN+U single point (13 atoms, 160 k-points, spin-polarised): 39 s on 16 vCPUs (AMD EPYC).", "Together these used 22 vCPU-minutes."]}}